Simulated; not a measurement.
{"formula": "C22H20Br2N4O6S2", "space_group": "P-1", "property": "effective masses", "method": {"name": "r²SCAN+rVV10 without spin–orbit coupling or phonons, as the bare bands' conductivity masses, averaged over each edge's carriers at 300 K", "program": "The DFT code and BoltzTraP2 26.3.1"}, "notes": ["A carrier's mass is the harmonic mean over directions.", "The distance to the next band is the least at one k-point, among the states within 0.1 eV of the edge.", "A density-of-states mass gives the effective density of states at 300 K, and can lie under the conductivity mass where a band isn't parabolic.", "Values are capped at 50 mₑ. A heavier mass is only rough, and the interpolation's noise can make it far too light.", "Coordinates of k are in the reciprocal axes of the conventional cell.", "The remaining notes are on the crystal's structure and ground state.", "In a crystal of molecules, the gap in r²SCAN+rVV10 was typically 35 to 45% narrower than by G₀W₀ in our tests."], "structure": {"cell": {"a": 7.79, "b": 8.273, "c": 10.315, "alpha": 98.63, "beta": 97.07, "gamma": 113.65}, "sites": [["C", "2i", 0.043, 0.4978, 0.441], ["C", "2i", 0.077, 0.6321, 0.3665], ["C", "2i", 0.0948, 0.3589, 0.3957], ["C", "2i", 0.154, 0.6244, 0.2544], ["C", "2i", 0.1701, 0.3543, 0.2823], ["C", "2i", 0.2893, 0.8723, 0.856], ["C", "2i", 0.322, 0.9771, 0.7594], ["C", "2i", 0.3337, 0.725, 0.8462], ["C", "2i", 0.4108, 0.9379, 0.6575], ["C", "2i", 0.4164, 0.6845, 0.7414], ["C", "2i", 0.4595, 0.7933, 0.6487], ["H", "2i", 0.0422, 0.7451, 0.3928], ["H", "2i", 0.0776, 0.2501, 0.4467], ["H", "2i", 0.18, 0.7225, 0.1923], ["H", "2i", 0.2058, 0.2469, 0.2407], ["H", "2i", 0.2888, 0.3004, 0.9634], ["H", "2i", 0.3007, 0.6408, 0.9191], ["H", "2i", 0.4358, 0.0212, 0.5841], ["H", "2i", 0.4446, 0.5658, 0.7324], ["H", "2i", 0.4901, 0.382, 0.8887], ["H", "2i", 0.4738, 0.2367, 0.4323], ["O", "2i", 0.0377, 0.0695, 0.7501], ["O", "2i", 0.2678, 0.478, 0.1036], ["O", "2i", 0.3031, 0.2194, 0.636], ["N", "2i", 0.1993, 0.4858, 0.2121], ["N", "2i", 0.3444, 0.3098, 0.879], ["S", "2i", 0.2399, 0.1485, 0.7499], ["Br", "2i", 0.1774, 0.9201, 0.0015]], "relaxed_in": "r²SCAN+rVV10", "starting_structure": "a measured one from the Crystallography Open Database"}, "values": {"electron_mass_mₑ": 11, "electron_masses_by_direction_mₑ": {"at 15° from c": 4.3, "at 22° from [1−10]": 29, "at 15° from the normal to the ac plane": "over 50"}, "electron_density_of_states_mass_mₑ": 9.1, "effective_density_of_conduction_states_at_300_K_per_cm3": 6.9e+20, "conduction_bottom_at": "zone-boundary point k = (0.5, 0, −0.5)", "distance_to_the_next_conduction_band_eV": 0.69, "hole_mass_mₑ": 6.3, "hole_masses_by_direction_mₑ": {"at 2° from [10−1]": 2.2, "at 18° from [101]": "over 50", "at 3° from the normal to the ac plane": "over 50"}, "hole_density_of_states_mass_mₑ": 11, "effective_density_of_valence_states_at_300_K_per_cm3": 8.6e+20, "valence_top_at": "Γ", "distance_to_the_next_valence_band_eV": 0.49}, "ground_state": {"method": "r²SCAN+rVV10", "program": "dft", "energy_above_hull_meV_per_atom": 344, "magnetic_order": "none"}, "notes_on_the_results": {"notes": ["Electrons, whose edge lies at the zone-boundary point k = (0.5, 0, −0.5): 4.32 mₑ at 15° from c, 29.3 at 22° from [1−10] and 89 at 15° from the normal to the ac plane, with a harmonic mean of 10.8. Their density-of-states mass, with all bands and valleys, is 9.11 mₑ. At the edge's own wavevector, the next band lies 0.94 eV higher. Among the states within 0.1 eV of the edge, that vertical distance falls to about 0.69 eV.", "Holes, whose edge lies at Γ: 2.16 mₑ at 2° from [10−1], 92 at 18° from [101] and 650 at 3° from the normal to the ac plane, with a harmonic mean of 6.30. Their density-of-states mass, with all bands and valleys, is 10.6 mₑ. At the edge's own wavevector, the next band lies 0.69 eV lower. Among the states within 0.1 eV of the edge, that vertical distance falls to about 0.49 eV.", "The remaining notes are on the crystal's structure and ground state.", "Its volume ends 6% smaller than in the measured structure from which it began. The calculation leaves out thermal and zero-point expansion."], "on_the_method": {"known_error": "We have no test on crystals of molecules or on bands as narrow as its electrons' and holes', whose masses depend strongly on the functional, and whose real carriers often hop as small polarons."}}, "run_times": {"this_property": ["r²SCAN+rVV10 single point with band energies, 5 runs (56 atoms, 18 k-points): from 21 s (bands at 43 k-points) to 1.9 min (bands at 320 k-points) on 16 vCPUs (Intel Xeon), summing to 4.6 min.", "BoltzTraP2, band interpolation and Boltzmann transport (56 atoms, 2 bands, 357 irreducible k-points): 5 s on 4 vCPUs (Intel Xeon).", "Together these used 74 vCPU-minutes."]}}